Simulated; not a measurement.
{"formula": "Y2Co5B4", "space_group": "Fmmm", "property": "magnetocrystalline anisotropy and orbital moments", "method": {"name": "r²SCAN with spin–orbit coupling, in the projected form, by second variation, summed by tetrahedra", "program": "dft", "known_error": "On 20 ferromagnetic metals in our tests, given their measured structures and orders, it had the measured easy direction for 16 and the anisotropy constant within a factor of two for 10, but another order can reverse its sign. r²SCAN has no unique form for spins that can tilt. On 60 random magnets with small cells, in the DFT code but with smearing, older PAW data and coarser k-meshes, the spin–orbit part in its multicollinear form, which we trust less, differed from the projected form's by a median of 21%, and had the other sign for 6. In the projected form, second variation came within 10% of self-consistent runs for 56 of the 58 of those that had both."}, "notes": ["The anisotropy is for 0 K, and includes the dipolar energy. We haven't tested the orbital moments against measurements.", "An element's sites are numbered as they come in the structure.", "The remaining notes are on the crystal's structure and ground state.", "r²SCAN puts the magnetic metals Cr, Fe and Co too low in energy beside many of their compounds, so one that has been made can seem unstable, most of all where that element is among its competing phases.", "r²SCAN can give a metal moments that are too large, or that the real one lacks, and can choose the wrong order."], "structure": {"cell": {"a": 5.037, "b": 9.22, "c": 10.594}, "sites": [["Y", "8i", 0, 0, 0.3562], ["Co", "4a", 0, 0, 0], ["Co", "8e", 0.25, 0.25, 0], ["Co", "8f", 0.25, 0.25, 0.25], ["B", "16m", 0, 0.1593, 0.1302]], "relaxed_in": "r²SCAN", "starting_structure": "a calculated one, made by putting other elements into a structure from the Materials Project or the Crystallography Open Database and relaxing it with the learned potential PET-OMat"}, "values": {"anisotropy_constant_MJ_per_m3": 0.0092, "anisotropy_energy_meV_per_magnetic_atom": 0.0071, "easy_axis": "a", "hard_axis": "c", "direction_is_clear_of_the_k_point_error": false, "orbital_moments_μB": {"spins along a": {"Co1": 0.012, "Co2": 0.003, "Co3": 0.005}, "spins along b": {"Co1": 0.023, "Co2": 0.0, "Co3": 0.001}}}, "ground_state": {"method": "r²SCAN", "program": "dft", "energy_above_hull_meV_per_atom": 24, "magnetic_order": "ferromagnetic"}, "notes_on_the_results": {"notes": ["Spin–orbit coupling is added to the collinear state by second variation. In r²SCAN the spin moments within atomic spheres are Co1 0.60, Co2 0.07, Co3 −0.08 μB.", "The easiest direction comes out as a. Spins along b cost 0.0071 meV per magnetic atom more, and along c, the hardest, 0.0477. The barrier between the first two is K = 0.0092 MJ/m³, to within about 0.0079 from the k-points and how they are summed. K is too near its error, so which direction is easier isn't settled.", "In meV per magnetic atom, the energy along b less that along a is made of +0.0072 from spin–orbit coupling in second variation with smearing, +0.0000 from removing the smearing and −0.0002 from the dipolar fields between the atoms (without a sample's shape). Half the change in each element's spin–orbit energy is Y −0.0005, Co +0.0073, B +0.0001. That splits what two elements cause together equally between them, and would add up to the first part if second order were exact.", "Orbital moments are means over a site's atoms, projected on orthogonalised (Löwdin) atomic orbitals, in second variation, and positive where parallel to the atom's spin.", "The dipolar part is summed over the spin density of the run without spin–orbit coupling. It leaves out each atom's field on itself, taking an atom to be all the points that lie nearest to it. With touching spheres as the atoms, it would be −0.0004 meV per magnetic atom, in place of −0.0002.", "In its projected form, r²SCAN sees the spin density only along the direction that is being tested, so a tilt of the spins away from that direction has no exchange field.", "The finest k-mesh has 2,880 points. The directions' energies are summed on it by tetrahedra, which have no smearing but converge more slowly with the k-mesh. The density, the spin and orbital moments and the elements' shares have a Gaussian smearing of 0.1 eV. The PAW data and the cutoff, of 561 eV, are the defaults of the DFT code."]}, "run_times": {"this_property": ["r²SCAN single point (11 atoms, 360 k-points, spin-polarised): 28 s on 4 vCPUs (Intel Xeon).", "NumPy and SciPy, dipolar sum over the spin density: 5 s on 4 vCPUs (Intel Xeon).", "r²SCAN single point with force-theorem magnetic anisotropy, continued from the converged state (11 atoms, 360 k-points, 2,880-point k-mesh for the non-self-consistent bands, spin-polarised): 3.1 min on 4 vCPUs (Intel Xeon).", "Together these used 15 vCPU-minutes."]}}